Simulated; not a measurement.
{"formula": "Nd3Pd6Sb5", "space_group": "Pmmn", "property": "plasma frequency and Fermi velocity", "method": {"name": "r²SCAN", "program": "Our DFT code and BoltzTraP2 26.3.1", "known_error": "In our tests on 28 metals, its plasma frequencies missed the measured ones by 13% in the median and were mostly too high, most of all in the magnets Fe and FeSn, at 1.7 and 2.6 times the measured."}, "notes": ["BoltzTraP2 interpolated the bands from 1120 irreducible k-points. The sums over the Fermi surface are at 300 K, without spin–orbit coupling. The plasma frequency is Drude's, unscreened. All electrons are taken to have one mean free path λ, which isn't calculated. Correlations that make electrons heavier are left out.", "The remaining notes are on the crystal's structure and ground state.", "Nd is calculated as trivalent, with its 4f electrons held in the core, so their moment and levels are left out. Its PAW file is pslibrary's, regenerated with an added f projector that was set by agreement with VASP.", "The ground state's values with spin–orbit coupling are our DFT code's without it, plus the changes that VASP finds in r²SCAN, since our DFT code can't add it with our PAW files that hold 4f electrons in the core."], "structure": {"origin_choice": 2, "cell": {"a": 4.447, "b": 13.443, "c": 10.211}, "sites": [["Nd", "2a", 0.25, 0.25, 0.2434], ["Nd", "4e", 0.25, 0.5765, 0.2462], ["Pd", "2b", 0.25, 0.75, 0.0138], ["Pd", "2b", 0.25, 0.75, 0.4776], ["Pd", "4e", 0.25, 0.0876, 0.9931], ["Pd", "4e", 0.25, 0.5681, 0.606], ["Sb", "2a", 0.25, 0.25, 0.8359], ["Sb", "4e", 0.25, 0.1229, 0.5218], ["Sb", "4e", 0.25, 0.5865, 0.8612]], "relaxed_in": "r²SCAN", "starting_structure": "a calculated one from the Materials Project"}, "values": {"plasma_frequency_eV": 3.02, "rms_fermi_velocity_1e5_m_per_s": 4.29, "resistivity_times_mean_free_path_1e-16_ohm_m2": 25.3, "lowest_plasma_frequency_eV": 2.4, "highest_plasma_frequency_eV": 3.89, "resistivity_times_mean_free_path_along_best_axis_1e-16_ohm_m2": 16.2, "resistivity_times_mean_free_path_along_worst_axis_1e-16_ohm_m2": 37.7}, "ground_state": {"method": "r²SCAN", "program": "our DFT code", "energy_above_hull_meV_per_atom": 0, "magnetic_order_without_4f_moments": "none"}, "notes_on_the_results": {"notes": ["The plasma frequency is 3.89 eV along a, 2.53 along c and 2.40 along b, with a root mean square of 3.02. On their own k-mesh, these sums have 0.41 states per eV and atom at the Fermi level.", "The resistivity times λ is 16.2 × 10⁻¹⁶ Ω m² along a, 32.7 along b and 37.7 along c, with a harmonic mean of 25.3."]}, "run_times": {"this_property": ["Our DFT code, r²SCAN single point with band energies, 11 runs (28 atoms, 84 k-points): from 55 s (bands at 36 k-points) to 6.1 min (bands at 320 k-points) on 16 vCPUs (Intel Xeon), summing to 29 min.", "BoltzTraP2, band interpolation and Boltzmann transport, 5 runs (28 atoms): from 2 s (12 bands, 36 irreducible k-points) to 10 s (14 bands, 1,120 irreducible k-points) on 4 vCPUs (AMD EPYC), summing to 23 s.", "Together these used 7.7 vCPU-hours."]}}